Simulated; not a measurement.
{"formula": "HgGeSe", "space_group": "P3m1", "property": "infrared spectrum", "method": {"name": "r²SCAN+rVV10, from the harmonic vibrations at Γ and the Born charges, with the response to a field in r²SCAN", "program": "dft", "known_error": "In our tests of r²SCAN on 200 measured infrared and Raman lines of 41 crystals, half of the frequencies were within 1.6% and nine in ten within 7%, soft ones worst, but no intensity was compared with a measurement."}, "notes": ["By symmetry, the optical modes are 2A1 + 2E, seen in both Raman and infrared spectra.", "Only a few kinds of bond are examined in naming a mode's motion, so it may also stretch others.", "The lines are at their harmonic, transverse frequencies. Stability away from Γ wasn't calculated. Intensities are areas, averaged over directions and for a mole of the formula as it's written. A relative one has the largest as 100. Brackets give the direction of the field that is absorbed. Only the main shares of the kinetic energy are given.", "The remaining notes are on the crystal's structure and ground state.", "With spin–orbit coupling a gap in r²SCAN+rVV10 is usually too narrow, so it needn't be nearer the real one than the gap without."], "caution": "Some of these results are doubtful; see the notes after them.", "values": {"infrared_active_lines": 4, "strongest_line_cm-1": null}, "structure": {"cell": {"a": 3.623, "c": 7.21}, "sites": [["Hg", "1a", 0, 0, 0], ["Ge", "1b", "1/3", "2/3", 0.3781], ["Se", "1c", "2/3", "1/3", 0.5767]], "relaxed_in": "r²SCAN+rVV10", "starting_structure": "a calculated one from the Alexandria database"}, "ground_state": {"method": "r²SCAN+rVV10", "program": "dft", "energy_above_hull_meV_per_atom": 97, "magnetic_order": "none"}, "notes_on_the_results": {"notes": ["In r²SCAN+rVV10 the gap is only 0.17 eV, under the 0.3 eV that we ask of an infrared spectrum. So the spectrum's numbers are only as calculated, and none but the number of lines counts as a value.", "The Born charges, as means over directions and each element's atoms, are 0.13 for Hg, 1.83 for Ge and −1.96 for Se. A line's dipole needn't follow from the mean Born charges, since their principal values run from 1.07 to 2.21 for Ge and from −2.35 to −1.19 for Se.", "Spin–orbit coupling more than halves the gap in r²SCAN+rVV10, so these values, which leave it out, may be far off.", "The remaining notes are on the crystal's structure and ground state.", "Another structure of this formula, one from Alexandria in space group P2_1/m, lies 25 meV per atom below the crystal.", "In r²SCAN+rVV10, a gap as narrow as this crystal's is often half the real one, or less."]}, "run_times": {"this_property": ["r²SCAN+rVV10 finite-difference Γ-point phonons with their ground state (3 atoms, 375 k-points): 17 s on 16 vCPUs (AMD EPYC).", "r²SCAN DFPT permittivity and Born charges with their ground state (3 atoms, 375 k-points, further k-points of its own for the field's response): 41 s on 4 vCPUs (AMD EPYC).", "Together these used 7.3 vCPU-minutes."]}}